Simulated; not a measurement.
{"material": "amorphous Sb₄₅Ge₆Se₄₉", "nominal_atomic_percent": {"Ge": 6.0, "Sb": 45.0, "Se": 49.0}, "how_its_cells_were_made": "A learned potential (a NEP) cooled 6 melts of about 100 atoms (starting temperature 1200 K) at 0.7 K/ps, under 0.3 GPa, and another, PET-MAD, annealed them. VASP, in r²SCAN+rVV10 without spin, then relaxed each glass's atoms and volume at 0 K. The melts were cooled under a load, which was chosen to bring six trial glasses near their measured densities. So fast a quench leaves more disorder than a real glass has, and the composition may really crystallise or unmix.", "cell": "Number 2 of 6. One cell's values scatter about the glass's.", "atoms_in_the_cell": {"Ge": 6, "Sb": 46, "Se": 50}, "structure": {"method": "A learned potential's quench, last relaxed in r²SCAN+rVV10 by our DFT code.", "cubic_cell_side_angstrom": 14.641, "positions_angstrom": {"Ge": [[12.57, 2.58, 3.93], [4.74, 6.63, 5.06], [1.27, 7.3, 0.41], [5.67, 8.06, 13.89], [3.35, 8.04, 2.89], [0.77, 6.9, 5.56]], "Sb": [[11.91, 12.37, 6.67], [3.27, 5.62, 11.9], [6.25, 0.73, 0.45], [13.79, 9.71, 4.56], [9.1, 1.72, 10.64], [8.88, 1.07, 2.45], [12.46, 1.21, 8.61], [8.45, 3.88, 3.31], [2.56, 3.41, 0.35], [13.75, 10.26, 7.47], [0.87, 1.02, 5.85], [11.68, 7.8, 7.12], [3.99, 2.22, 12.7], [11.09, 1.82, 12.68], [2.7, 11.49, 0.82], [9.71, 14.34, 4.89], [10.43, 10.34, 2.58], [3.24, 12.79, 3.37], [3.25, 0.15, 9.24], [6.77, 4.23, 7.25], [13.17, 5.09, 0.56], [10.44, 3.48, 8.69], [5.68, 0.89, 5.53], [7.78, 8.68, 7.19], [7.28, 13.62, 8.53], [13.72, 12.76, 11.04], [14.59, 0.24, 2.02], [11.96, 9.76, 12.13], [5.55, 10.34, 4.5], [4.77, 8.95, 10.68], [2.61, 4.79, 7.78], [9.84, 5.62, 10.72], [9.25, 11.28, 7.09], [8.54, 3.84, 14.17], [9.33, 11.98, 11.17], [6.47, 4.83, 1.31], [11.04, 6.71, 1.6], [5.28, 12.86, 11.78], [0.98, 13.88, 13.04], [7.83, 11.72, 0.19], [13.27, 5.42, 6.56], [9.39, 6.62, 13.89], [1.56, 11.78, 6.95], [3.67, 6.1, 0.08], [13.1, 4.59, 9.37], [14.1, 6.88, 13.11]], "Se": [[4.77, 2.86, 1.79], [2.08, 1.77, 11.03], [5.32, 6.41, 7.53], [8.14, 1.16, 6.43], [0.45, 14.0, 7.93], [14.41, 10.23, 11.43], [2.94, 12.49, 10.41], [5.29, 13.26, 6.86], [11.44, 4.37, 4.94], [0.74, 2.86, 7.71], [7.83, 13.79, 13.26], [11.78, 12.34, 12.76], [11.72, 8.11, 4.47], [8.46, 12.07, 4.65], [9.29, 6.6, 7.23], [13.07, 1.16, 11.14], [0.8, 4.78, 12.35], [12.0, 9.03, 0.87], [7.67, 7.94, 0.71], [2.57, 5.11, 5.17], [12.07, 6.91, 9.98], [4.75, 10.29, 12.91], [5.04, 9.69, 2.04], [12.39, 11.73, 3.55], [14.47, 1.25, 14.28], [10.08, 12.55, 1.18], [12.91, 0.71, 5.38], [0.33, 6.12, 2.24], [4.77, 2.49, 7.47], [6.34, 7.11, 11.66], [1.05, 6.94, 8.02], [0.24, 12.34, 0.42], [3.4, 8.95, 5.37], [6.23, 3.96, 4.7], [11.5, 4.42, 12.46], [5.71, 0.52, 10.28], [6.77, 11.45, 9.94], [2.52, 0.47, 2.55], [3.97, 14.56, 13.98], [0.86, 12.41, 4.53], [1.42, 9.36, 1.8], [11.32, 1.98, 1.97], [10.51, 10.04, 9.84], [10.99, 13.74, 8.76], [0.11, 2.81, 3.08], [7.34, 8.44, 4.64], [8.81, 10.17, 12.93], [7.62, 3.65, 11.67], [6.13, 13.73, 2.38], [2.41, 7.89, 11.15]]}}, "density": {"method": "The volume that VASP's r²SCAN+rVV10 gave after the learned potential's quench.", "known_error": "It was about 4% under the measured density in 32 chalcogenide glasses and films.", "g_per_cm3": 5.28}, "thermal_conductivity": {"method": "Calculated by the harmonic theory of Allen and Feldman, in r²SCAN+rVV10 without spin, by our plane-wave PAW DFT code. That relaxed the cell's atoms again at its volume, to 0.003 eV/Å, and found its force constants by perturbation theory, at 300 eV and Γ. They were interpolated to 4×4×4 wavevectors. The long-ranged forces of the Born charges are left out in this cell, where the filled and empty levels at that k-point, which may be a defect's, lie within 0.5 eV, and the levels there are smeared by 0.05 eV. A mode's diffusivity sums its couplings to the others by the heat flux, and we gave that sum's delta function a Gaussian's standard deviation of 0.32 meV, which is four spacings of the lower half of the modes. The modes have Bose–Einstein statistics, and the structure is frozen at every temperature. Anharmonicity, the long free paths of sound waves, any electrons' heat and a film's interfaces are left out.", "known_error": "It usually reads low, and it failed its check on changes. For about 35 chalcogenide glasses and films at room temperature, it gave a median of about 0.75 of the measured value, and 0.6 to 1.15 for eight in ten. Most bulk selenides read about 0.7, as did Ge₂Sb₂Te₅, the best-measured film, while one laboratory's films and two Te-rich glasses mostly read high. It followed the changes among bulk Ge–Ga–Se glasses, but among like tellurides it did worse than assuming none. Other temperatures are unchecked, and many such glasses soften or crystallise below 600 K.", "cautions": ["Some of these results are doubtful; see the notes after them."], "at_300_k_w_per_m_k": 0.157, "along_x_y_and_z_at_300_k_w_per_m_k": [0.177, 0.153, 0.14], "by_temperature_w_per_m_k": {"100 K": 0.143, "150 K": 0.151, "200 K": 0.154, "250 K": 0.156, "300 K": 0.157, "400 K": 0.158, "500 K": 0.158, "600 K": 0.158}, "notes_on_the_results": {"cautions": ["In this cell, some interpolated modes away from Γ are imaginary, and are left out.", "In this cell, halving or doubling the Gaussian changes the value at 300 K by 13%.", "In this cell, halving or doubling the Gaussian changes the value at 100 K by 15%."]}}, "run_times": ["r²SCAN+rVV10 relaxation, perturbation theory and Allen–Feldman sums in our DFT code (102 atoms): 1,134 s on 16 vCPUs (Intel Xeon)."]}